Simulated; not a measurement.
{"formula": "Ac2Ni2In", "space_group": "Cmmm", "property": "Bader charges", "method": {"name": "r²SCAN, with Bader's analysis of the density", "program": "our DFT code", "known_error": "In our tests on over 100 crystals, our DFT code's and VASP's mean charges of an element differed by 0.01 e in the median, and by about 0.3 e at most, in perchlorates, where our DFT code's match a calculation with all the electrons."}, "notes": ["A Bader charge is not an oxidation state: in a salt it's usually smaller, and in an alloy it also counts how the atoms share the space.", "Our own script averages the atoms' charges, and gives any maximum of the density on a bond between two like atoms of a non-metal or metalloid to those atoms.", "Electrons between the atoms, as in an electride, count as an atom's unless the density has a maximum there.", "The values leave out spin–orbit coupling."], "values": {"mean_charges_e": {"Ac": 1.42, "Ni": -0.95, "In": -0.93}, "mean_basin_volumes_Å3": {"Ac": 26.9, "Ni": 19.8, "In": 34.5}}, "structure": {"cell": {"a": 4.118, "b": 15.158, "c": 4.102}, "sites": [["Ac", "4i", 0, 0.136, 0], ["Ni", "4j", 0, 0.2935, 0.5], ["In", "2c", 0.5, 0, 0.5]], "relaxed_in": "r²SCAN", "starting_structure": "a calculated one from the Open Quantum Materials Database"}, "ground_state": {"method": "r²SCAN", "program": "our DFT code", "energy_above_hull_meV_per_atom": 6, "magnetic_order": "none"}, "run_times": {"this_property": ["Our DFT code, r²SCAN single point with Bader charges (5 atoms, 672 k-points): 32 s on 4 vCPUs (Intel Xeon)."]}}